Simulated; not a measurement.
{"material": "amorphous SiO₂/largely crystalline HfO₂ with an oxide layer of 75% Y and 25% B", "family": "dipole layers between amorphous silica and largely crystalline hafnia", "design": {"dopant": "Y", "codopant": "B", "share": 25}, "added_cations_1e14_per_cm2": {"B": 1.81, "Y": 5.44}, "method": "Learned potentials made this structure. NEP89 quenched the two films, and PET-MAD relaxed them, and then, with every mass set to 25 u, melted the middle of the stack at 5000 K, held it at 3200 K for 4.5 ps, cooled it to 1400 K in 9 ps and then to 100 K, and relaxed it. r²SCAN at 500 eV (PAW, Γ point, dipole correction) then relaxed it for up to 12 steps, towards 0.12 eV/Å. Atoms tagged 0 stayed where the potentials put them, and those tagged 2 moved as one body. The undoped stacks' and crystalline oxides' values were calculated beforehand in the DFT code, with the same PAW files. A threshold shift is the vacuum step of a blank, which is the same stack with a layer of HfO₂, less this stack's.", "check_against_measurements": "This method missed its check: for six elements, differences between mean shifts were 0.32 V off, where 0.25 was allowed and predicting no change gives 0.44. That supports a large change's direction, and not its size. The other quantities are unchecked. No measured shift was compared for B. Measured with Y alone, in other stacks: −0.14 V for 0.1 nm of its oxide, and −0.22 V for 0.7 nm (Zheng et al., IEEE Transactions on Electron Devices, 2022).", "limits": "There is no silicon channel, gate metal or fixed charge, and the layer was put at the interface by hand. The potentials have no explicit long-range electrostatics. PET-MAD's energies favour large dipoles more than r²SCAN's do, so it probably exaggerates differences between layers. The slab's free faces can set its gap. The melt's height is fixed by an assumed volume for each oxide, which the added thickness mostly repeats.", "note": "This is one small glass. Its step scatters from glass to glass by 0.6 to 1.2 V, depending on the layer, so only the mean of many is a prediction. A state's shares are as the DFT code divides it among the atoms, and another division would give other shares.", "zero_of_the_shifts": "The blank only adds HfO₂ to HfO₂, which should shift nothing, yet its vacuum step lies 0.26 ± 0.05 V from that of the stack with no layer, for an unknown cause. So the zero of these shifts is unsure by about that much, and those from the blank were mostly more negative than the measured ones.", "threshold_shift_of_all_cells_V": {"mean": -0.289, "standard_error": 0.069, "cells": 127, "mean_from_the_stack_with_no_layer": -0.021}, "r2SCAN": {"vacuum_step_hafnia_less_silica_eV": -1.012, "slab_gap_eV": 4.422, "highest_filled_state_shares": {"O": 0.95, "Si": 0.0, "Hf": 0.04, "Y": 0.01, "B": 0.0}, "lowest_empty_state_shares": {"O": 0.4, "Si": 0.0, "Hf": 0.59, "Y": 0.01, "B": 0.0}, "threshold_shift_V": -0.354, "largest_force_left_eV_per_angstrom": 0.792, "dopants": {"B": {"effective_coordination_number": 2.96, "oxygen_bond_angstrom": 1.365, "share_of_its_oxygens_on_Si": 0.33, "share_of_its_oxygens_on_Hf": 0.67}, "Y": {"effective_coordination_number": 5.4, "oxygen_bond_angstrom": 2.281, "share_of_its_oxygens_on_Si": 0.33, "share_of_its_oxygens_on_Hf": 0.81}}, "Si_O_Si_bridges": 41, "oxygens_on_one_Si": 14, "O_O_bonds": 0}, "structure_from_the_learned_potentials": {"cell_angstrom": [10.5, 10.5, 29.0], "elements": "O O O O O Si Si O Si Si Si Si O O O O O O Si O O O Si O Si Si O Si Si O O O O O O Si O O O O Si O O O O Si Si Si O O O Si Si Si O O O O O O O Si O O O Si O O Si Si O O Hf O O O Hf Hf O O O O Hf O O Hf O O Hf O Hf O O O Hf O O O O O Hf Hf O O O O O O O Hf O O O O O O O Hf Hf Hf Hf O O O O O Hf O O Hf Hf O O Hf Hf O O Hf Hf O Hf Hf O O Y O O O O Y O Y O B O O O B Y Y Y O O O", "tags": "00011101110100101100001110110011101000110001010010101100001001111000111112211211212111211122221112222112222221121112112221112222221211211211122111111111111111111111", "positions_angstrom": [[0.65, 7.372, 8.628], [7.923, 1.244, 8.857], [8.606, 9.774, 5.844], [1.84, 6.151, 11.025], [3.224, 9.914, 10.578], [7.987, 6.679, 9.971], [7.054, 9.508, 6.287], [6.813, 6.79, 11.067], [8.168, 2.788, 9.203], [5.585, 6.08, 11.844], [3.577, 5.791, 7.219], [2.671, 8.738, 15.078], [9.646, 9.429, 8.152], [1.666, 3.479, 5.292], [8.996, 7.931, 10.155], [0.365, 2.667, 7.39], [5.591, 1.06, 15.763], [3.48, 7.33, 14.953], [6.63, 6.561, 7.022], [2.725, 1.775, 6.914], [2.504, 6.864, 6.62], [7.392, 6.573, 8.467], [2.883, 2.483, 11.799], [1.639, 1.311, 11.486], [6.895, 3.302, 11.945], [6.426, 0.661, 8.595], [5.66, 0.275, 9.903], [9.49, 4.122, 11.147], [10.016, 9.482, 6.584], [9.395, 3.806, 5.52], [9.543, 2.932, 10.056], [8.886, 5.382, 10.34], [5.387, 9.92, 12.315], [0.58, 0.2, 6.401], [6.396, 2.138, 12.919], [1.262, 1.297, 7.404], [8.175, 3.65, 7.833], [7.003, 2.709, 5.593], [6.989, 3.177, 10.316], [4.374, 5.935, 10.791], [0.353, 3.848, 6.244], [1.536, 0.612, 8.832], [5.041, 6.431, 7.311], [4.2, 1.671, 11.349], [3.737, 4.37, 6.473], [4.975, 6.738, 14.79], [5.783, 1.675, 5.902], [3.136, 2.977, 5.908], [8.462, 3.758, 12.404], [4.432, 2.27, 5.175], [8.882, 1.158, 12.946], [7.929, 3.869, 6.246], [2.99, 5.269, 10.27], [1.774, 0.099, 10.342], [6.676, 9.743, 7.86], [6.801, 7.912, 6.117], [5.627, 1.62, 7.537], [6.175, 0.134, 5.461], [3.633, 10.046, 14.949], [0.434, 5.36, 6.86], [0.163, 8.031, 6.167], [10.264, 8.549, 9.37], [0.579, 9.46, 10.501], [5.924, 4.546, 12.329], [5.035, 5.158, 15.201], [0.928, 6.899, 7.073], [2.892, 5.455, 8.651], [7.207, 5.324, 6.135], [4.621, 0.124, 11.123], [7.012, 0.713, 16.517], [2.818, 3.717, 10.708], [0.276, 6.514, 12.788], [8.981, 2.558, 14.468], [1.41, 0.221, 21.812], [10.154, 8.326, 23.822], [5.014, 6.625, 18.066], [6.111, 8.237, 18.025], [3.157, 1.638, 22.295], [8.401, 6.3, 15.078], [9.968, 1.38, 20.035], [6.658, 0.268, 23.767], [2.308, 8.882, 16.703], [10.155, 6.886, 22.298], [0.021, 7.429, 16.028], [4.376, 4.002, 18.388], [8.41, 5.896, 19.583], [4.905, 8.001, 22.008], [0.916, 9.555, 19.326], [0.828, 8.138, 17.852], [4.66, 1.683, 18.145], [4.906, 9.474, 23.397], [8.417, 5.473, 21.812], [3.156, 0.269, 23.768], [8.403, 7.999, 22.01], [1.464, 1.008, 19.467], [1.437, 8.836, 14.098], [7.393, 4.358, 18.592], [6.652, 8.327, 23.825], [4.906, 2.752, 22.005], [6.658, 5.517, 23.767], [4.906, 4.224, 23.395], [1.274, 4.939, 19.653], [3.094, 2.934, 13.316], [10.159, 5.518, 23.772], [3.156, 5.519, 23.77], [3.157, 8.329, 23.823], [8.417, 0.221, 21.812], [1.408, 5.471, 21.813], [10.158, 0.267, 23.77], [10.269, 6.048, 14.641], [4.614, 9.661, 18.126], [8.407, 2.75, 22.01], [1.61, 3.16, 18.901], [3.083, 6.112, 20.15], [7.363, 1.318, 17.94], [1.406, 7.999, 22.011], [6.761, 9.392, 19.58], [8.542, 8.201, 16.012], [3.155, 6.889, 22.297], [6.654, 6.888, 22.298], [1.407, 9.474, 23.397], [3.552, 2.75, 16.435], [9.615, 2.741, 17.356], [9.785, 4.39, 19.749], [4.911, 0.225, 21.812], [10.158, 3.077, 23.819], [8.407, 9.473, 23.397], [6.655, 3.078, 23.821], [1.409, 2.75, 22.008], [1.409, 4.223, 23.397], [8.56, 2.669, 18.943], [3.159, 3.077, 23.822], [7.858, 6.983, 17.811], [4.85, 5.471, 19.619], [6.656, 1.64, 22.296], [9.848, 7.259, 20.084], [6.591, 6.568, 20.206], [8.41, 4.223, 23.396], [5.313, 0.486, 19.698], [6.714, 1.738, 20.253], [3.696, 0.334, 16.765], [10.158, 1.636, 22.296], [4.908, 5.474, 21.811], [3.296, 1.151, 20.23], [9.07, 9.518, 19.853], [0.428, 4.404, 11.771], [7.036, 9.56, 16.665], [8.09, 0.973, 15.364], [7.311, 3.52, 15.217], [6.932, 5.231, 16.463], [5.323, 6.898, 13.197], [7.081, 0.0, 13.507], [10.412, 4.144, 14.999], [4.178, 2.876, 17.688], [1.116, 6.174, 18.175], [6.105, 7.435, 15.756], [8.777, 9.108, 14.253], [0.87, 5.733, 11.87], [0.054, 10.36, 13.537], [1.082, 2.77, 16.514], [4.985, 3.049, 14.52], [9.502, 9.05, 17.659], [0.244, 1.515, 14.898], [1.907, 0.906, 17.507]]}, "structure_after_r2SCAN": {"cell_angstrom": [10.5, 10.5, 29.0], "elements": "O O O O O Si Si O Si Si Si Si O O O O O O Si O O O Si O Si Si O Si Si O O O O O O Si O O O O Si O O O O Si Si Si O O O Si Si Si O O O O O O O Si O O O Si O O Si Si O O Hf O O O Hf Hf O O O O Hf O O Hf O O Hf O Hf O O O Hf O O O O O Hf Hf O O O O O O O Hf O O O O O O O Hf Hf Hf Hf O O O O O Hf O O Hf Hf O O Hf Hf O O Hf Hf O Hf Hf O O Y O O O O Y O Y O B O O O B Y Y Y O O O", "tags": "00011101110100101100001110110011101000110001010010101100001001111000111112211211212111211122221112222112222221121112112221112222221211211211122111111111111111111111", "positions_angstrom": [[0.65, 7.372, 8.628], [7.923, 1.244, 8.857], [8.606, 9.774, 5.844], [1.984, 6.064, 11.073], [3.206, 9.903, 10.582], [8.035, 6.656, 9.944], [7.054, 9.508, 6.287], [6.886, 6.714, 11.068], [8.163, 2.795, 9.184], [5.555, 6.105, 11.733], [3.577, 5.791, 7.219], [2.199, 8.729, 14.998], [9.646, 9.429, 8.152], [1.666, 3.479, 5.292], [8.964, 7.963, 10.135], [0.365, 2.667, 7.39], [5.207, 1.3, 15.448], [3.268, 7.538, 14.77], [6.63, 6.561, 7.022], [2.725, 1.775, 6.914], [2.504, 6.864, 6.62], [7.392, 6.573, 8.467], [2.784, 2.485, 11.732], [1.577, 1.29, 11.451], [6.902, 3.424, 11.833], [6.426, 0.661, 8.595], [5.588, 0.399, 9.893], [9.535, 4.145, 11.067], [10.016, 9.482, 6.584], [9.395, 3.806, 5.52], [9.523, 2.894, 10.048], [9.004, 5.385, 10.176], [5.453, 9.892, 12.248], [0.58, 0.2, 6.401], [6.444, 2.183, 12.694], [1.262, 1.297, 7.404], [8.175, 3.65, 7.833], [7.003, 2.709, 5.593], [6.966, 3.297, 10.21], [4.464, 5.874, 10.607], [0.353, 3.848, 6.244], [1.536, 0.612, 8.832], [5.041, 6.431, 7.311], [4.117, 1.599, 11.554], [3.737, 4.37, 6.473], [4.723, 6.897, 14.553], [5.783, 1.675, 5.902], [3.136, 2.977, 5.908], [8.435, 3.926, 12.298], [4.432, 2.27, 5.175], [9.122, 1.389, 12.82], [7.929, 3.869, 6.246], [3.055, 5.197, 10.229], [1.754, 0.07, 10.326], [6.676, 9.743, 7.86], [6.801, 7.912, 6.117], [5.627, 1.62, 7.537], [6.175, 0.134, 5.461], [2.748, 10.237, 14.64], [0.434, 5.36, 6.86], [0.163, 8.031, 6.167], [10.258, 8.54, 9.364], [0.584, 9.432, 10.475], [5.85, 4.582, 12.29], [4.817, 5.327, 14.979], [0.928, 6.899, 7.073], [2.892, 5.455, 8.651], [7.207, 5.324, 6.135], [4.591, 0.111, 11.142], [6.659, 0.908, 16.126], [2.892, 3.612, 10.543], [0.003, 6.562, 12.304], [8.895, 2.81, 14.397], [0.942, 0.571, 21.418], [9.686, 8.676, 23.428], [4.39, 7.084, 17.736], [5.711, 8.496, 17.702], [2.689, 1.988, 21.902], [8.165, 6.6, 14.6], [9.499, 1.714, 19.589], [6.19, 0.618, 23.373], [1.85, 8.908, 16.584], [9.687, 7.236, 21.905], [-0.487, 7.553, 15.997], [3.922, 4.322, 18.101], [7.956, 6.167, 19.223], [4.438, 8.351, 21.615], [0.408, 9.872, 19.015], [0.302, 8.267, 17.727], [4.327, 2.014, 17.794], [4.438, 9.824, 23.003], [7.949, 5.822, 21.419], [2.688, 0.619, 23.374], [7.935, 8.348, 21.617], [1.033, 1.266, 19.097], [0.929, 8.481, 14.061], [7.014, 4.648, 18.167], [6.184, 8.677, 23.431], [4.438, 3.102, 21.611], [6.19, 5.867, 23.374], [4.439, 4.574, 23.002], [0.805, 5.188, 19.352], [2.881, 3.085, 13.191], [9.691, 5.868, 23.378], [2.689, 5.869, 23.376], [2.689, 8.678, 23.429], [7.95, 0.571, 21.419], [0.941, 5.821, 21.419], [9.691, 0.616, 23.376], [10.087, 6.522, 14.266], [4.23, 9.996, 17.676], [7.939, 3.1, 21.616], [1.145, 3.418, 18.582], [2.584, 6.489, 19.799], [7.092, 1.507, 17.547], [0.938, 8.349, 21.618], [6.295, 9.702, 19.231], [8.177, 8.44, 15.712], [2.687, 7.239, 21.904], [6.186, 7.238, 21.905], [0.939, 9.824, 23.004], [3.246, 3.081, 16.097], [9.185, 3.133, 16.768], [9.323, 4.637, 19.383], [4.443, 0.575, 21.418], [9.69, 3.427, 23.426], [7.939, 9.823, 23.004], [6.187, 3.428, 23.427], [0.941, 3.099, 21.614], [0.941, 4.573, 23.003], [8.206, 2.988, 18.428], [2.691, 3.427, 23.428], [7.457, 7.238, 17.482], [4.339, 5.871, 19.226], [6.188, 1.99, 21.903], [9.514, 7.454, 19.629], [6.124, 6.91, 19.78], [7.942, 4.573, 23.003], [4.858, 0.785, 19.325], [6.253, 2.04, 19.854], [3.306, 0.681, 16.375], [9.69, 1.986, 21.902], [4.44, 5.824, 21.417], [2.853, 1.476, 19.839], [8.546, 10.036, 19.384], [0.51, 4.334, 11.636], [6.626, 9.78, 16.284], [7.778, 1.168, 15.004], [7.099, 3.712, 14.889], [6.819, 5.467, 16.026], [5.086, 6.982, 12.962], [7.332, 0.145, 13.04], [10.264, 4.606, 14.709], [3.834, 3.205, 17.361], [0.749, 6.256, 17.798], [5.876, 7.599, 15.466], [8.796, 9.348, 14.048], [0.854, 5.701, 11.704], [0.226, 10.661, 13.593], [0.897, 3.342, 16.292], [4.858, 3.23, 14.214], [9.05, 9.363, 17.355], [0.165, 1.862, 14.867], [1.588, 1.224, 17.178]]}, "run_times": ["melt and quench of 2 cells with the learned potential PET-MAD, 64 runs (164 atoms): 1,966 to 5,581 s each on 4 vCPUs (AMD EPYC, Intel Xeon).", "r²SCAN relaxation, 127 runs (164 atoms): 121 to 955 s each on 16 vCPUs (AMD EPYC, Intel Xeon).", "HSE06 single point, 4 runs (164 atoms): 541 to 671 s each on 16 vCPUs (AMD EPYC)."]}